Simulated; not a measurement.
{"formula": "Y5ScN6", "space_group": "C2/m", "property": "point defect", "of": {"defect": "N vacancy", "site": ["N", "8j", 0.2443, 0.3375, 0.7455]}, "method": {"name": "HSE06 supercell at one k-point, with the atoms held where r²SCAN left them after a search in PBEsol, and corrected for its size", "program": "VASP 6.6.1, with our DFT code for the band gap and the permittivities, our DFT code for the step to the valence-band top, and pydefect 0.10.1 for the correction", "known_error": "Seven anion vacancies' levels were 0.5 eV from measured ones on average. Any check of this hybrid's levels against measurement, here or in the notes, used r²SCAN's step from the supercell's highest filled level to the valence-band top. None was repeated with the hybrid's own step, which is used here. That step is calculated in our DFT code, and is taken to be the same in VASP."}, "caution": "Some of these results are doubtful; see the notes after them.", "values": {"host_band_gap_eV": 1.07, "stable_charges": null, "transition_levels": [{"charges": "+3/+2", "above_valence_band_eV": 0.3, "below_conduction_band_eV": 0.76}, {"charges": "+2/+1", "above_valence_band_eV": null, "below_conduction_band_eV": null}, {"charges": "+1/0", "above_valence_band_eV": null, "below_conduction_band_eV": null}]}, "structure": {"cell": {"a": 5.923, "b": 10.26, "c": 5.92, "beta": 109.47}, "sites": [["Y", "2a", 0, 0, 0], ["Y", "4g", 0, 0.335, 0], ["Y", "4h", 0, 0.1669, 0.5], ["Sc", "2d", 0, 0.5, 0.5], ["N", "4i", 0.2568, 0, 0.7452], ["N", "8j", 0.2443, 0.3375, 0.7455]], "relaxed_in": "r²SCAN", "starting_structure": "a calculated one from the Alexandria database"}, "ground_state": {"method": "r²SCAN", "program": "our DFT code", "energy_above_hull_meV_per_atom": 35, "magnetic_order": "none"}, "notes_on_the_results": {"notes": ["Charges from +3 to +1 were calculated, in a supercell of 60 atoms whose images lie 9.7 Å apart. There, at one mean-value k-point, away from Γ, VASP relaxed six defect structures with PBEsol, and then, with r²SCAN, the best at each charge that the defect held. A relaxation stops, often at its first step in the second functional, once it is predicted to gain under 4 meV more in the first or 8 meV in the second, and that gain is counted. One that runs out of steps may have up to 50 meV left. The size correction (after Kumagai and Oba) uses a static permittivity of 94 to 135 by axis. Of two sites it is on the one that is lowest at a charge of +3, by 0.11 eV in PBEsol. Its other charges were started only there, and on another site its levels may differ.", "VASP then ran HSE06 on three of the defect's structures and on the perfect cell, with the atoms held. Those are the states that were stable in r²SCAN or might become so, and the hybrid hasn't tested any other charge. The valence-band top is the perfect cell's highest level, moved by HSE06's own step from its k-point to the true top, and the gap of 1.1 eV is HSE06's by our DFT code. The step from the perfect cell's highest filled level to the valence-band top is 0.44 eV, by two HSE06 runs in our DFT code on r²SCAN's structures: the perfect supercell at its one k-point, and the crystal's own cell on a k-mesh. Having only one k-point shifts that level, usually downwards through the exact exchange, and counting the step from it cancels that error.", "As the Fermi level rises through the gap, the defect's charge seems to go from +3 to +2, then +1, then 0. (+3/+2) lies 0.30 eV above the valence-band top and 0.76 eV below the conduction-band bottom. (+2/+1) isn't settled: at a charge of +1, a further electron may well be held like the one before it, but this method can't show by how much. (+1/0) isn't settled: at a charge of +1, a further electron may well be held like the one before it, but this method can't show by how much. It isn't known whether the defect can turn negative.", "Counting from the valence-band top, the study from r²SCAN's energies, in the same gap, has (+3/+2) at 0.39 eV; (+2/+1) not settled; (+1/0) not settled. Not all of that study's levels are settled.", "At a charge of +3, its nearest Sc (at first 2.36 Å away) moves about 0.25 Å outwards, and its 5 nearest Y (at first 2.41 to 2.49 Å away) move about 0.2 Å outwards. At a charge of +2, with one unpaired electron and 82% of the atoms' spin on five Y and one Sc, its nearest Sc (at first 2.36 Å away) moves about 0.2 Å outwards, and its 5 nearest Y (at first 2.41 to 2.49 Å away) move about 0.1 Å outwards.", "These further numbers aren't settled. By HSE06's own states, at +3, +2 and +1, (+2/+1) lies 0.23 eV inside the conduction band.", "The remaining notes are on the crystal's structure and ground state.", "At its size, the gap in r²SCAN is typically 20 to 40% too narrow, by our tests, and can be under half the real one."]}, "run_times": {"this_property": ["Our DFT code, r²SCAN single point (12 atoms, 4×4×4 k-mesh): 7 s on 4 vCPUs (AMD EPYC).", "Our DFT code, HSE06 single point with band energies (12 atoms, 100 k-points, bands at 5 k-points): 63 s on 16 vCPUs (AMD EPYC).", "Our DFT code, r²SCAN single point with band energies (12 atoms, 5×5×5 k-mesh, bands at 4 k-points): 13 s on 4 vCPUs (AMD EPYC).", "Our DFT code, r²SCAN DFPT Γ-point phonons, permittivity and Born charges with their ground state (12 atoms, 135 k-points, 525-point k-mesh for the density and further k-points of its own for the field's response): 1.7 min on 16 vCPUs (AMD EPYC).", "pydefect, finite-size charge corrections, 12 runs: 2 to 3 s each on 4 vCPUs, summing to 29 s.", "Our DFT code, HSE06 single point of the perfect supercell for the step to the valence-band top (60 atoms, 1 k-point): 13 s on 16 vCPUs (Intel Xeon).", "Our DFT code, HSE06 single point with band edges for the step to the valence-band top (12 atoms, 125 k-points): 18 s on 16 vCPUs (Intel Xeon).", "Its runs, timed or not, include those on the perfect crystal, and the semilocal search for the defect's structures."]}}